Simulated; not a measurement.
{"series": "desorption of a radical, as the crystal changes (reaction: H* → H(g); face: (0001)-2×2 with N adatoms; cover of the other sites: H; other atom's group: H; at a surface N adatom)", "what_changes": "the crystal", "about": "These values are gathered from the members' own records, and the series may have further members that aren't given here. A pair of members is compared in the methods that have both. The methods disagree on it if two put it in opposite orders, each by more than any stated margin, and it's otherwise too close to tell if one is within that margin. Signs are counted likewise. A percentage is null where the mean size is within the margin. Agreement between methods doesn't show that they're right.", "quantities": [{"quantity": "the desorption energy, in eV", "methods_and_checks": ["Plane-wave PAW DFT on slabs in the DFT code, with no zero-point terms. A learned potential proposed the structures, r²SCAN+rVV10 converged them, and any other method is a single point on those. Too few measurements were found to check this sort of step. Against the measured barrier to methyl's desorption from GaAs(001), whose face and coverage needn't be ours, r²SCAN+rVV10 was 0.37 eV too low (19% of its size). On the same structures the error was 0.26 eV (13%) in HSE06-D3(BJ), 0.36 eV (18%) in rev-vdW-DF2, 0.74 eV (38%) in RPBE. RPBE has no dispersion term, so can put a state that dispersion binds, as it does a large adsorbed molecule, far too high. The methods' agreement is therefore also counted without it."], "members": [{"member": "AlN", "r²SCAN+rVV10": 5.09, "HSE06-D3(BJ)": 5.18, "rev-vdW-DF2": 5.19, "RPBE": 4.92, "ωB97M-V": 5.34}, {"member": "GaN", "r²SCAN+rVV10": 4.85, "HSE06-D3(BJ)": 4.96, "rev-vdW-DF2": 4.93, "RPBE": 4.66, "ωB97M-V": 5.14}, {"member": "InN", "r²SCAN+rVV10": 4.76, "HSE06-D3(BJ)": 4.86, "rev-vdW-DF2": 4.83, "RPBE": 4.56}], "agreement": {"margin": 0.03, "all methods but RPBE": {"on_each_member's_sign": {"agree": 3, "disagree": 0}, "on_each_pair's_order": {"agree": 3, "disagree": 0}}, "all methods": {"on_each_member's_sign": {"agree": 3, "disagree": 0}, "on_each_pair's_order": {"agree": 3, "disagree": 0}}, "HSE06-D3(BJ) against r²SCAN+rVV10": {"on_each_member's_sign": {"agree": 3, "disagree": 0}, "on_each_pair's_order": {"agree": 3, "disagree": 0}, "mean_difference": 0.1, "mean_absolute_difference_as_percent_of_the_mean_size": 2.0, "mean_absolute_difference_in_changes_between_members_as_percent_of_their_mean_size": 6.1}, "rev-vdW-DF2 against r²SCAN+rVV10": {"on_each_member's_sign": {"agree": 3, "disagree": 0}, "on_each_pair's_order": {"agree": 3, "disagree": 0}, "mean_difference": 0.0833, "mean_absolute_difference_as_percent_of_the_mean_size": 1.7, "mean_absolute_difference_in_changes_between_members_as_percent_of_their_mean_size": 9.1}, "ωB97M-V against r²SCAN+rVV10": {"on_each_member's_sign": {"agree": 2, "disagree": 0}, "on_each_pair's_order": {"agree": 1, "disagree": 0}, "mean_difference": 0.27, "mean_absolute_difference_as_percent_of_the_mean_size": 5.4, "mean_absolute_difference_in_changes_between_members_as_percent_of_their_mean_size": 16.7}, "RPBE against r²SCAN+rVV10": {"on_each_member's_sign": {"agree": 3, "disagree": 0}, "on_each_pair's_order": {"agree": 3, "disagree": 0}, "mean_difference": -0.187, "mean_absolute_difference_as_percent_of_the_mean_size": 3.8, "mean_absolute_difference_in_changes_between_members_as_percent_of_their_mean_size": 9.1}}}]}